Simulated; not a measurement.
{"formula": "La5PdTe4", "space_group": "I4/mmm", "property": "optical response and colour of a metal", "method": {"name": "r²SCAN+rVV10", "program": "dft", "known_error": "In our tests on 21 metals, its reflectance near 633 nm missed the measured one by 4 percentage points in the median, but by 19 to 28 in copper, TiN and AuAl₂, and in an earlier test by 38 in VN."}, "notes": ["The spectrum is that of independent particles, without local fields or spin–orbit coupling. The free electrons' damping isn't calculated, but taken as 0.1 eV. The transitions between bands are smeared by 0.1 eV, and their lifetimes, which would smooth peaks and dips, are left out.", "A reflectance is a flat surface's at normal incidence, and the colour is that of its mirror reflection in daylight. They and ε are means over polarisations. The film is free-standing and has that mean ε, and the sunlight is AM1.5G. The sphere is far smaller than the wavelength, and a value for a range is a mean over photon energy. The dip is the lowest clear local minimum from 390 to 750 nm, and its place is only rough.", "r²SCAN+rVV10 misplaces the f levels of La, so the transitions from or to them are unreliable.", "The lowest plasmon is taken as the first energy at which ε₁ rises through zero with an ε₂ under 2, or under 5 if that zero is sharp. The strongest peak of energy loss can lie far higher. Over 8 eV ε₁ often grazes zero, so the plasmon can be many eV wide, and another zero could have counted. Its energy hasn't been tested against measurement."], "structure": {"cell": {"a": 4.537, "c": 31.737}, "sites": [["La", "2a", 0, 0, 0], ["La", "4e", 0, 0, 0.2039], ["La", "4e", 0, 0, 0.4097], ["Pd", "2b", 0, 0, 0.5], ["Te", "4e", 0, 0, 0.1017], ["Te", "4e", 0, 0, 0.3063]], "relaxed_in": "r²SCAN+rVV10", "starting_structure": "a calculated one from the Alexandria database"}, "values": {"unscreened_plasma_energy_of_free_electrons_eV": 2.65, "least_unscreened_plasma_energy_over_polarisations_eV": 2.46, "polarisation_of_plasmon_and_onset": "across c", "lowest_plasmon_eV": 11.5, "interband_onset_eV": null, "reflectance_percent": {"450 nm": 23, "550 nm": 24, "633 nm": 23, "650 nm": 22}, "permittivity_at_633_nm": {"ε1": 3.2, "ε2": 4.4}, "dip_in_reflectance": {"wavelength_nm": 510, "reflectance_percent": 21}, "interband_ε2": {"0.5 eV": 60, "0.75 eV": 21, "1 eV": 11, "1.25 eV": 7.8, "1.5 eV": 5.1, "2 eV": 4.5, "3 eV": 5.1, "5 eV": 8.7}, "colour_CIELAB": {"L*": 55, "a*": 2, "b*": 0, "C*": 2}, "sunlight_absorbed_by_an_opaque_piece_percent": 59, "daylight_through_a_10_nm_film_percent": 62, "width_of_hyperbolic_range_eV": 0.0, "absorption_of_a_small_sphere_in_water_um2_per_um3": {"400 to 700 nm": 14, "700 to 1350 nm": 18}, "mean_interband_ε2_from_800_to_2500_nm": 17}, "ground_state": {"method": "r²SCAN+rVV10", "program": "dft", "energy_above_hull_meV_per_atom": 56, "magnetic_order": "none"}, "notes_on_the_results": {"notes": ["The free electrons' plasma energy is 2.65 eV (2.7 across c and 2.5 along c). The plasmon is given for light polarised across c, where the crystal conducts best. That polarisation's ε₁ first rises through zero at 1.66 eV, but with an ε₂ of 4.1 that is too damped to count as a plasmon. With such a loss a zero counts only if its width is under a fifth of its energy, and this one's width is 0.45 eV. The lowest zero that is sharp, or has little loss, is the plasmon at 11.50 eV.", "Up to 8 eV, the mean ε₂ of the transitions between bands has a local peak of 10 at 4.4 eV. For light polarised across c, the ε₂ of the transitions between bands is already over 1 at 0.3 eV, the lowest energy that is looked at, so no onset is given. A clear window, in which it stays under 1 just above the plasmon, is looked for only where the plasmon lies under 5 eV.", "At 633 nm, depending on the polarisation, it reflects 24% across c and 20% along c, a contrast of 3 points by the unrounded values.", "Between 0.5 and 5 eV, a small sphere of it in water absorbs with its most prominent peak at 1.56 eV, where its cross-section for each volume is 33 μm² per μm³ and ε is −2.2 + 4.5i for the polarisation that absorbs most. By 5 eV that cross-section has risen further, to 44. The sphere's plasmon needs ε₁ near −3.5 and a small ε₂.", "From 5.31 eV to 6.41 eV, ε₁ is negative for one polarisation and positive for another. But to count as hyperbolic it has to be larger in size than ε₂ in both, and no such range is 0.05 eV wide. Within that stretch it comes nearest at 5.95 eV, where ε is 1.0 + 7.0i across c and −0.94 + 6.5i along c."]}, "run_times": {"this_property": ["r²SCAN+rVV10 single point with independent-particle optics (10 atoms, 200 k-points, 223 bands, k·p interpolation between the k-points): 2.6 min on 4 vCPUs (AMD EPYC)."]}}